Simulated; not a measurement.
{"formula": "Ca2Zn3Ga2", "space_group": "C2/m", "property": "plasma frequency and Fermi velocity", "method": {"name": "r²SCAN", "program": "The DFT code and BoltzTraP2 26.3.1", "known_error": "In our tests on 28 metals, its plasma frequencies missed the measured ones by 13% in the median and were mostly too high, most of all in the magnets Fe and FeSn, at 1.7 and 2.6 times the measured."}, "notes": ["BoltzTraP2 interpolated the bands from 2921 irreducible k-points. The sums over the Fermi surface are at 300 K, without spin–orbit coupling. The plasma frequency is Drude's, unscreened. All electrons are taken to have one mean free path λ, which isn't calculated. Correlations that make electrons heavier are left out."], "structure": {"cell": {"a": 10.757, "b": 4.312, "c": 6.668, "beta": 115.46}, "sites": [["Ca", "4i", 0.3484, 0, 0.2339], ["Zn", "2a", 0, 0, 0], ["Zn", "4i", 0.0926, 0, 0.421], ["Ga", "4i", 0.3559, 0, 0.7545]], "relaxed_in": "r²SCAN", "starting_structure": "a calculated one from the Alexandria database"}, "values": {"plasma_frequency_eV": 5.17, "rms_fermi_velocity_1e5_m_per_s": 7.14, "resistivity_times_mean_free_path_1e-16_ohm_m2": 14.1, "lowest_plasma_frequency_eV": 3.84, "highest_plasma_frequency_eV": 5.95, "resistivity_times_mean_free_path_along_best_axis_1e-16_ohm_m2": 10.9, "resistivity_times_mean_free_path_along_worst_axis_1e-16_ohm_m2": 22.4}, "ground_state": {"method": "r²SCAN", "program": "dft", "energy_above_hull_meV_per_atom": 70, "magnetic_order": "none"}, "notes_on_the_results": {"notes": ["The plasma frequency is 5.95 eV at 18° from [101], 5.47 along b and 3.84 at 11° from [10−1], with a root mean square of 5.17. On their own k-mesh, these sums have 0.40 states per eV and atom at the Fermi level.", "The resistivity times λ is 10.9 × 10⁻¹⁶ Ω m² at 17° from [101], 13.0 along b and 22.4 at 11° from [10−1], with a harmonic mean of 14.1."]}, "run_times": {"this_property": ["r²SCAN single point with band energies, 7 runs (7 atoms, 360 k-points): from 10 s (bands at 396 k-points) to 30 s (bands at 2,921 k-points) on 16 vCPUs (AMD EPYC), summing to 1.8 min.", "BoltzTraP2, band interpolation and Boltzmann transport, 4 runs (7 atoms, 5 bands): from 11 s (396 irreducible k-points) to 50 s (2,921 irreducible k-points) on 4 vCPUs (AMD EPYC), summing to 87 s.", "Together these used 34 vCPU-minutes."]}}